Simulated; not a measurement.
{"formula": "AgZn2AlO4", "space_group": "I-42m", "property": "lattice thermal conductivity", "of": {"temperature_K": 600}, "method": {"name": "the phonons' Boltzmann equation with three-phonon, four-phonon and isotope scattering, and wave-like tunnelling between branches, on forces from r²SCAN", "program": "The DFT code, phono3py 4.13 and FourPhonon 1.3, with our own scripts for the force constants", "known_error": "In our test of r²SCAN near 300 K on 7 crystals with such strongly damped phonons, it was typically a factor of 1.4 from the measured value, and mostly too low."}, "notes": ["The crystal is taken as perfectly ordered, and any mixing of its elements on one kind of site, as in a solid solution, would usually lower the conductivity, and greatly if their masses differ widely.", "The conductivity is a mean over directions, for the perfect lattice as it is at 0 K, whether or not that survives to this temperature.", "The force constants were fitted to the forces in 140 randomly displaced supercells, with Born charges found by perturbation theory with r²SCAN.", "The strongest bonds set the cubic forces' share, which says little of a loosely held atom.", "The carriers' medians are weighted by the heat that each mode carries, and that of the free path needn't be the product of the other two. These medians follow whichever modes still carry the heat, so more scattering can raise them.", "Branches are counted from the lowest at each wavevector.", "The phonons' mesh has 1,210 wavevectors, and a listed mode's share of the heat is that of all its equivalent wavevectors together. The modes nearest Γ also stand for the longer waves that the mesh misses, so their shares, and those of the lowest frequencies, depend on the mesh. The four-phonon rates are sampled at random, so the lifetime and share of a mode that is scattered mostly that way can be far off.", "Tunnelling between branches is in the conductivity, and is left out of the shares of the heat and of the medians.", "Wavevectors q are in the reciprocal axes of the conventional cell.", "The remaining notes are on the crystal's structure and ground state.", "r²SCAN puts Cu's and Ag's filled d levels too high, so such a compound's gap is typically 0.8 to 1.5 eV too narrow, and can close."], "caution": "Some of these results are doubtful; see the notes after them.", "structure": {"cell": {"a": 4.816, "c": 8.355}, "sites": [["Ag", "2a", 0, 0, 0], ["Zn", "4d", 0, 0.5, 0.25], ["Al", "2b", 0, 0, 0.5], ["O", "8i", 0.2025, 0.2025, 0.3679]], "relaxed_in": "r²SCAN", "starting_structure": "a calculated one from the Alexandria database"}, "values": {"conductivity_W_per_m_K": 2.0, "conductivity_by_axis_W_per_m_K": {"a": 2.1, "b": 2.1, "c": 1.7}, "isotopically_pure_conductivity_W_per_m_K": 2.0, "conductivity_in_100_nm_grains_W_per_m_K": 1.8, "conductivity_by_axis_within_one_100_nm_grain_W_per_m_K": {"a": 1.9, "b": 1.9, "c": 1.5}, "frequency_below_which_heat_is_carried_in_100_nm_grains_cm-1": {"50%": 95, "90%": 196}, "percent_of_heat_by_the_lowest_three_branches_in_100_nm_grains": 38, "lattice_thermal_diffusivity_mm2_per_s": 0.62, "isochoric_heat_capacity_MJ_per_m3_K": 3.17, "heat_carriers": {"median_free_path_nm": 4.3, "median_speed_km_per_s": 2.0, "median_lifetime_ps": 2.1, "percent_of_heat_capacity_that_carries_half_the_heat": 2.5}, "frequency_below_which_heat_is_carried_cm-1": {"50%": 89, "90%": 190}, "percent_of_heat_by_frequency_cm-1": {"0 to 50": 36, "50 to 100": 21, "100 to 150": 22, "150 to 200": 12, "200 to 250": 2, "250 to 300": 1, "300 to 350": 1, "350 to 400": 1, "over 400": 4}, "percent_of_heat_by_branch": {"1": 18, "2": 17, "3": 9, "4": 11, "5": 8, "6": 6, "7 to 24": 30}, "modes_that_carry_the_most_heat": [{"branch": 1, "at": "q = (1/11, 0, 0)", "equivalent_wavevectors": 4, "frequency_cm-1": 15, "speed_km_per_s": 2.4, "lifetime_ps": 42, "percent_of_heat": 3.6}, {"branch": 3, "at": "q = (1/11, 0, 0)", "equivalent_wavevectors": 4, "frequency_cm-1": 35, "speed_km_per_s": 5.4, "lifetime_ps": 6.9, "percent_of_heat": 3.0}, {"branch": 2, "at": "q = (1/11, 0, 0)", "equivalent_wavevectors": 4, "frequency_cm-1": 17, "speed_km_per_s": 2.5, "lifetime_ps": 31, "percent_of_heat": 2.9}, {"branch": 1, "at": "q = (1/11, 0, 1/5)", "equivalent_wavevectors": 8, "frequency_cm-1": 19, "speed_km_per_s": 1.9, "lifetime_ps": 24, "percent_of_heat": 2.6}, {"branch": 2, "at": "q = (1/11, 0, 1/5)", "equivalent_wavevectors": 8, "frequency_cm-1": 32, "speed_km_per_s": 2.8, "lifetime_ps": 8.8, "percent_of_heat": 2.1}, {"branch": 2, "at": "q = (2/11, 1/11, 1/5)", "equivalent_wavevectors": 16, "frequency_cm-1": 38, "speed_km_per_s": 2.5, "lifetime_ps": 5.9, "percent_of_heat": 1.6}, {"branch": 3, "at": "q = (0, 0, 1/5)", "equivalent_wavevectors": 2, "frequency_cm-1": 38, "speed_km_per_s": 4.3, "lifetime_ps": 7.6, "percent_of_heat": 1.4}, {"branch": 1, "at": "q = (1/11, 1/11, 1/5)", "equivalent_wavevectors": 8, "frequency_cm-1": 24, "speed_km_per_s": 1.9, "lifetime_ps": 14, "percent_of_heat": 1.4}], "heat_capacity_weighted_anharmonic_linewidth_percent_of_frequency": 5.8, "cubic_forces_at_classical_thermal_displacements_percent_of_harmonic": 28, "four_phonon_percent_of_heat_carrying_phonons_scattering": 34, "tunnelling_percent_of_conductivity": 19}, "ground_state": {"method": "r²SCAN", "program": "dft", "energy_above_hull_meV_per_atom": 91, "magnetic_order": "none"}, "notes_on_the_results": {"notes": ["The conductivity would be 57% higher without four-phonon scattering, and unchanged in the relaxation-time approximation.", "Our own correction for the longest sound waves, which phono3py's mesh samples poorly, gives 8% of the conductivity.", "The grains' walls are taken to scatter every phonon. The conductivity in grains includes 0.38 W/(m K) of tunnelling, which was calculated again with the walls' scattering added to the modes' widths. The values by axis within one grain include tunnelling.", "Tunnelling isn't calculated again for the mean values without four-phonon scattering and with one isotope of each element, but is held at 0.37 W/(m K).", "By the fitted force constants, the lowest optical mode at Γ is 73 cm⁻¹, moving the atoms mostly perpendicular to c, with 55% of its kinetic energy on Ag, 33% on Zn and 12% on O; and the lowest mode of the waves that double the cell, at q = (1/2, 0, 1/2), is 48 cm⁻¹, moving the atoms mostly along c, with 92% of its kinetic energy on Ag. A mode can be low because its atoms are heavy, so these shares needn't show which atom is held most loosely.", "At 600 K its phonons are strongly damped. Heat then also shifts their frequencies, which is left out, and can change the value by a third or more.", "A separate calculation of its harmonic spectrum, by frozen waves, found no imaginary mode at its own wavevectors."]}, "run_times": {"this_property": ["Drawing of randomly displaced supercells: 2 s on 4 vCPUs (AMD EPYC).", "r²SCAN single point, 122 runs: from 11 s (24 atoms, 18 k-points) to 44 s (40 atoms, 12 k-points) on 4 vCPUs, summing to 45 min.", "r²SCAN single point, 22 runs: from 6 s (40 atoms, 16 k-points) to 24 s (40 atoms, 45 k-points) on 16 vCPUs (AMD EPYC), summing to 4.2 min.", "r²SCAN DFPT permittivity and Born charges with their ground state (8 atoms, 245 k-points, further k-points of its own for the field's response): 54 s on 4 vCPUs (AMD EPYC 9R45).", "phono3py and FourPhonon, phonon Boltzmann transport with three-phonon scattering and randomly sampled four-phonon processes, after a fit of force constants to given forces (8 atoms, 1,210 three-phonon q-points): 3.1 min on 16 vCPUs (AMD EPYC).", "Together these used 5.0 vCPU-hours."]}}